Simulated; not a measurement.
{"formula": "Sc3PdO", "space_group": "I4/mcm", "property": "orbital make-up of the electronic states", "method": {"name": "r²SCAN, with Löwdin's projections of the states", "program": "our DFT code", "known_error": "In our tests on 61 crystals, our DFT code and VASP agreed within 0.05 eV on a centre and 1 point on a share nine times in ten, but another choice of orbitals often changes a share by 10 to 60% of itself, and typically moves a centre by 0.1 eV, or by 0.3 for an early metal's d and 0.7 for a metal's p."}, "notes": ["Our DFT code projects the states on free atoms' orbitals, made orthogonal by Löwdin's method, and our own script averages over energy, so counts and shares are approximate.", "A shell's centre is the mean energy of the middle 80% of its filled states, over all its element's atoms, and its marks are the means around their 10% and 90% points. Its count includes its share of the bonds, so a formally empty shell has one too.", "What a shell has below the lowest energy that is counted, as in the 2s bands of N, O and F, is left out, so its count can be short.", "Energies are from the Fermi level, and states are counted down to −12 eV. A shell may have gaps between its marks, so its centre is a mean and needn't be a level. Weight in a distant band can pull a mark far out, and the centre too.", "Densities of states are of both spins, and are converged to about 5%, except beside narrow peaks and in dips. Those at the Fermi level are averaged over about 0.1 eV, so beside a steep edge they take in its tail.", "The rest of the states lies in shells that aren't named, such as most elements' outer s, or in no orbital, as between the atoms. Most metals' empty p shells aren't projected on, so their neighbours' counts and shares take in part of that weight.", "The d shell of Sc is wide enough to take in part of the neighbours' states, so its weight in the filled states and at the Fermi level can be too high."], "values": {"filled_shells": {"Sc 3d": {"electrons_per_atom": 1.8, "centre_eV": -1.84, "lower_mark_eV": -6.1, "upper_mark_eV": -0.1}, "Pd 4d": {"electrons_per_atom": 9.2, "centre_eV": -3.35, "lower_mark_eV": -3.7, "upper_mark_eV": -2.8}, "O 2p": {"electrons_per_atom": 5.0, "centre_eV": -6.72, "lower_mark_eV": -7.3, "upper_mark_eV": -5.9}}, "states_at_the_fermi_level_per_eV_per_atom": 0.84, "mean_states_per_eV_per_atom_in_ranges_from_the_fermi_level": {"−1.5 to 0 eV": 0.61, "−0.3 to 0 eV": 1.1, "0 to 0.3 eV": 0.52, "0 to 1.5 eV": 0.65}, "shares_at_the_fermi_level_percent": {"Sc 3d": 78, "Pd 4d": 4, "O 2p": 1, "the rest": 18}, "states_at_the_fermi_level_per_eV_per_atom_of_its_element": {"Sc 3d": 1.08, "Pd 4d": 0.17, "O 2p": 0.031}}, "structure": {"cell": {"a": 6.091, "c": 8.827}, "sites": [["Sc", "4a", 0, 0, 0.25], ["Sc", "8h", 0.1902, 0.6902, 0], ["Pd", "4b", 0, 0.5, 0.25], ["O", "4c", 0, 0, 0]], "relaxed_in": "r²SCAN", "starting_structure": "a calculated one, made by putting other elements into a structure from the Materials Project or the Crystallography Open Database and relaxing it with the learned potential PET-OMat"}, "ground_state": {"method": "r²SCAN", "program": "our DFT code", "energy_above_hull_meV_per_atom": 0, "magnetic_order": "none"}, "notes_on_the_results": {"notes": ["Within 1.5 eV of the Fermi level the density of states, per eV and atom and averaged over about 0.1 eV, is highest (1.15) at −0.15 eV. It stays above half of that from −0.53 to +0.13 eV. Within 1.5 eV of the Fermi level it is lowest (0.22) at the lower end of that range."]}, "run_times": {"this_property": ["Our DFT code, r²SCAN single point with density of states (10 atoms, 8×8×8 k-mesh, 15×15×15 k-mesh for the density of states): 22 s on 16 vCPUs (AMD EPYC)."]}}